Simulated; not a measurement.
{"formula": "Ga4SnS7", "space_group": "Pc", "property": "relaxed structure and ground state", "method": {"name": "PBE", "program": "dft", "in_general": "The crystal is relaxed with density functional theory in a plane-wave PAW code, using PBE, a GGA functional, with spin. DFT starts from a learned potential's guess (PET-MAD or PET-OMat) where that lies near the starting structure, and from the starting structure too where the guess goes far. A few collinear magnetic orders are tried wherever a moment survives, and the relaxation keeps the starting symmetry unless such an order lowers it. All this is at 0 K, for perfectly ordered crystals, without zero-point energy, spin–orbit coupling, a Hubbard U or long-range dispersion forces."}, "structure": {"cell": {"a": 7.385, "b": 6.507, "c": 12.68, "beta": 106.06}, "sites": [["Ga", "2a", 0, 0.0568, 0], ["Ga", "2a", 0.2476, 0.4274, 0.5055], ["Ga", "2a", 0.3665, 0.2443, 0.2392], ["Ga", "2a", 0.5012, 0.0689, 0.0008], ["Sn", "2a", 0.8413, 0.3604, 0.1946], ["S", "2a", 0.0895, 0.0615, 0.1904], ["S", "2a", 0.2144, 0.2408, 0.9276], ["S", "2a", 0.369, 0.4246, 0.6888], ["S", "2a", 0.4745, 0.264, 0.4329], ["S", "2a", 0.5978, 0.0537, 0.1912], ["S", "2a", 0.7324, 0.2556, 0.958], ["S", "2a", 0.9613, 0.2725, 0.4356]], "relaxed_in": "PBE", "starting_structure": "a measured one from the Crystallography Open Database", "before_relaxation": {"space_group": "Pc", "cell": {"a": 7.269, "b": 6.361, "c": 12.408, "beta": 106.56}, "sites": [["Ga", "2a", 0, 0.0627, 0], ["Ga", "2a", 0.2514, 0.4225, 0.5097], ["Ga", "2a", 0.3738, 0.2488, 0.2437], ["Ga", "2a", 0.5075, 0.0757, 0.0021], ["Sn", "2a", 0.8498, 0.3801, 0.1976], ["S", "2a", 0.0915, 0.0692, 0.1931], ["S", "2a", 0.2169, 0.2449, 0.9285], ["S", "2a", 0.368, 0.4135, 0.6951], ["S", "2a", 0.4828, 0.2634, 0.4391], ["S", "2a", 0.6094, 0.0647, 0.1948], ["S", "2a", 0.7327, 0.2652, 0.9536], ["S", "2a", 0.9613, 0.2716, 0.4375]]}}, "values": {"volume_Å3_per_atom": 24.4, "density_g_per_cm3": 3.53, "formation_energy_eV_per_atom": -0.657, "band_gap_eV": 2.17, "least_direct_gap_eV": 2.33, "magnetic_order": "none"}, "measured": ["Measured at an unlisted temperature: a = 7.269 Å, b = 6.361 Å, c = 12.408 Å and β = 106.56° (Luo et al., Chemistry of Materials, 2014; COD 4001920). The relaxed volume is 6.5% larger. In the measured cell, the relaxed fractional coordinates put every atom within 0.13 Å of its measured place."], "notes_on_the_results": {"notes": ["Relaxed Ga₄SnS₇: space group Pc, 24 atoms in the primitive cell, 24.40 Å³ per atom, 3.53 g/cm³", "Neighbours: Ga1, Ga2, Ga3 and Ga4 have 4 S at 2.25 to 2.38 Å [GaS₄ tetrahedron, angles 102 to 120°]. Sn has 4 S (2 at 2.68, 1 at 2.96 and 1 at 2.99 Å) [SnS₄, all to one side, with angles of 79 to 156°]. S1, S5, S6 and S7 have 2 Ga at 2.28 to 2.32 Å (102 to 107° apart) and 1 Sn at 2.68 to 2.99 Å. S2 and S4 have 3 Ga at 2.32 to 2.38 Å. S3 has 2 Ga at 2.25 Å (105° apart). The shortest Ga–Sn distance is 3.54 Å and Ga–Ga 3.56 Å.", "Formation energy: −0.657 eV per atom, from α-Ga (space group Cmce), grey Sn (space group Fd-3m) and orthorhombic S₈ (space group Fddd).", "Magnetism: no moments survive from a start with parallel spins.", "Band gap (PBE): 2.17 eV, indirect, from the zone-boundary point k = (0.5, 0, 0) to Γ. The least direct gap is 2.33 eV, at Γ. Here k is in the reciprocal axes of the conventional cell."]}, "run_times": {"this_calculation": ["The learned potential PET-MAD, first guess at the structure, which DFT may not use (24 atoms): 11 s on 4 vCPUs (AMD EPYC).", "PBE single point (24 atoms, 24 k-points, spin-polarised): 25 s on 4 vCPUs (AMD EPYC).", "PBE single point (24 atoms, 72 k-points): 10 s on 16 vCPUs (AMD EPYC).", "PBE relaxation (24 atoms, 24 k-points, 7 steps): 15 s on 16 vCPUs (AMD EPYC).", "PBE single point with band energies (24 atoms, 18 k-points, bands at 70 k-points): 17 s on 16 vCPUs (AMD EPYC).", "PBE single point with band energies (24 atoms, 18 k-points, bands at 20 k-points): 24 s on 4 vCPUs (AMD EPYC).", "Together these used 15 vCPU-minutes."]}}